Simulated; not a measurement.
{"formula": "Ba2VO3(PO4)", "space_group": "Cm", "property": "relaxed structure and formation energy", "method": {"name": "r²SCAN", "program": "dft", "known_error": "On oxides and halides in our tests, it missed measured formation enthalpies by 0.07 eV per atom and volumes by 1% on average. Its competing phases and elements may have used any of our builds. Put on one zero, their energies agreed within 0.13 meV per atom in nine of ten, but about one magnetic run in fifty ended in another state."}, "notes": ["The hull is built from a list of measured and predicted phases of these elements, in the same method. Most of those were relaxed by a learned potential and then loosely by DFT, which in a few left the potential's cell as it was.", "In our tests the cohesive energies of 22 transition metals missed by 0.4 eV per atom on average, and a compound carries its elements' errors in proportion.", "A label such as O1 counts that element's sites, in the structure's order.", "The formation energy is relative to bcc Ba, bcc V, black P (measured enthalpies usually start from red P or else from white P, which lies higher) and O₂ molecules.", "Our list of phases has no other structure of this formula, so none was compared.", "In our tests on thirteen oxides of pentavalent V, the gap in r²SCAN was from 13% narrower than the measured one to 30% wider, and more often wider."], "caution": "Some of these results are doubtful; see the notes after them.", "values": {"formation_energy_eV_per_atom": -2.96, "energy_above_hull_meV_per_atom": 74, "cohesive_energy_eV_per_atom": 5.87, "band_gap_eV": 3.66, "gap_is_direct": false, "least_direct_gap_eV": 3.69, "density_g_per_cm3": 4.05, "volume_Å3_per_atom": 17.49, "magnetic_order": "none", "dimensions_of_bonding": 3, "is_polar": true, "nearest_neighbours_Å": {"P–O": 1.52, "V–O": 1.67, "Ba–O": 2.64}, "neighbours": {"Ba": "6 O at 2.64 to 2.71 Å", "V": "4 O (1 at 1.67, 2 at 1.68 and 1 at 1.82 Å) [VO₄ tetrahedron]", "P": "4 O (1 at 1.52, 2 at 1.53 and 1 at 1.60 Å)", "O1 and O4": "1 V at 1.67 to 1.68 Å and 2 Ba at 2.64 to 2.71 Å", "O2": "1 P at 1.60 Å and 1 V at 1.82 Å (P–O–V 172°)", "O3 and O5": "1 P at 1.52 to 1.53 Å and 2 Ba at 2.69 to 2.70 Å"}, "shortest_distances_of_other_pairs_Å": {"Ba–V": 3.89}, "lowest_mixture_of_other_formulas": [{"formula": "Ba2P2O7", "space_group": "Pnma", "share_of_atoms": 0.5, "formation_energy_eV_per_atom": -3.018, "structure_is_from": "the Materials Project"}, {"formula": "Ba2V2O7", "space_group": "P-1", "share_of_atoms": 0.5, "formation_energy_eV_per_atom": -3.049, "structure_is_from": "the Materials Project"}], "energy_above_that_mixture_meV_per_atom": 74}, "structure": {"cell": {"a": 7.762, "b": 10.134, "c": 4.956, "beta": 99.31}, "sites": [["Ba", "4b", 0, 0.2009, 0], ["V", "2a", 0.306, 0, 0.5603], ["P", "2a", 0.7226, 0, 0.4216], ["O", "2a", 0.1748, 0, 0.257], ["O", "2a", 0.5332, 0, 0.5114], ["O", "2a", 0.8559, 0, 0.6836], ["O", "4b", 0.2658, 0.1368, 0.7326], ["O", "4b", 0.2342, 0.3746, 0.2533]], "relaxed_in": "r²SCAN", "before_relaxation": {"source": "a calculated one from the Open Quantum Materials Database", "space_group": "Cm", "cell": {"a": 7.658, "b": 9.604, "c": 4.851, "beta": 97.26}, "sites": [["Ba", "4b", 0, 0.2186, 0], ["V", "2a", 0.305, 0, 0.5284], ["P", "2a", 0.7362, 0, 0.4556], ["O", "2a", 0.2208, 0, 0.1882], ["O", "2a", 0.5485, 0, 0.5747], ["O", "2a", 0.8718, 0, 0.7136], ["O", "4b", 0.2406, 0.1485, 0.6775], ["O", "4b", 0.2463, 0.369, 0.2786]]}}, "notes_on_the_results": {"notes": ["DFT reaches this structure both by itself and after a learned potential has taken the relaxation's first steps. No distortion of lower symmetry was looked for, except any that an order of spins or orbitals brings, so the crystal may be unstable against one.", "The crystal's relaxation moved far from the starting structure.", "Through its 6 O, Ba shares edges with 3 Ba, and corners with 3 V and 3 P. Through its 4 O, V shares corners with 6 Ba and 1 P. Through its 4 O, P shares corners with 6 Ba and 1 V.", "No moments survive from a start with parallel spins.", "The band gap is indirect, from the zone-boundary point k = (0, 0, 0.5) to Γ. The least direct gap lies at the zone-boundary point k = (0, 1, 0.5). Here k is in the reciprocal axes of the conventional cell."]}, "run_times": {"relaxation_and_ground_state": ["The learned potential PET-OMat, first guess at the structure, which DFT may not use (11 atoms): 11 s on 4 vCPUs (AMD EPYC).", "r²SCAN single point, 3 runs (11 atoms): from 13 s (48 k-points, spin-polarised) to 16 s (216 k-points) on 4 vCPUs (AMD EPYC), summing to 43 s.", "r²SCAN relaxation, 2 runs (11 atoms): 15 s (48 k-points, 7 steps) and 18 s (36 k-points, 8 steps) on 4 vCPUs (AMD EPYC).", "r²SCAN single point with band energies (11 atoms, 48 k-points, bands at 105 k-points): 10 s on 16 vCPUs (AMD EPYC).", "r²SCAN single point with band energies (11 atoms, 48 k-points, bands at 25 k-points): 11 s on 4 vCPUs (AMD EPYC).", "Together these used 9.2 vCPU-minutes."]}}